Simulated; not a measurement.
{"formula": "Ba3LaAu4", "space_group": "Pm", "property": "Mössbauer parameters", "of": {"nucleus": "197Au"}, "method": {"name": "r²SCAN", "program": "dft", "known_error": "Those of linear gold(I) were 11 to 38% too small, and those of square-planar gold(III) up to 1.9 mm/s off, most of all where the measured one is near zero."}, "notes": ["Spin–orbit coupling is left out, which can move the gradients at and beside Au. In our tests it moved some heavy elements' by next to nothing, and Bi's in Bi₂Se₃ by over half.", "Where the asymmetry is near 1, the signs and Vzz's axis say little.", "The line was fitted to shifts from −1.47 to +2.45 mm/s, so one outside that range may be further off."], "values": {"sites": {"Au1": {"isomer_shift_mm_per_s": null, "quadrupole_splitting_mm_per_s": 1.47, "Vzz_1e21_V_per_m2": 12.4, "asymmetry": 0.88, "Vzz_axis": "along c"}, "Au2": {"isomer_shift_mm_per_s": null, "quadrupole_splitting_mm_per_s": -2.03, "Vzz_1e21_V_per_m2": -18.9, "asymmetry": 0.26, "Vzz_axis": "along b"}, "Au3": {"isomer_shift_mm_per_s": null, "quadrupole_splitting_mm_per_s": 1.61, "Vzz_1e21_V_per_m2": 13.5, "asymmetry": 0.9, "Vzz_axis": "at 51° to its shortest bond (to Ba)"}, "Au4": {"isomer_shift_mm_per_s": null, "quadrupole_splitting_mm_per_s": 1.94, "Vzz_1e21_V_per_m2": 16.8, "asymmetry": 0.76, "Vzz_axis": "at 86° to its shortest bond (to Au)"}}}, "structure": {"cell": {"a": 6.246, "b": 5.041, "c": 8.067, "beta": 92.89}, "sites": [["Ba", "1a", 0, 0, 0], ["Ba", "1a", 0.2072, 0, 0.4952], ["Ba", "1b", 0.4958, 0.5, 0.8769], ["La", "1b", 0.7069, 0.5, 0.3702], ["Au", "1a", 0.5248, 0, 0.1702], ["Au", "1a", 0.7099, 0, 0.6215], ["Au", "1b", 0.2021, 0.5, 0.2348], ["Au", "1b", 0.9761, 0.5, 0.7111]], "relaxed_in": "r²SCAN", "starting_structure": "a calculated one from the Open Quantum Materials Database"}, "ground_state": {"method": "r²SCAN", "program": "dft", "energy_above_hull_meV_per_atom": 30, "magnetic_order": "none"}, "notes_on_the_results": {"notes": ["The parameters are for atoms at rest. Velocities are for the γ ray of 77.3 keV. The splitting has the sign of eQVzz, for the ground level's tabulated quadrupole moment Q of +547 mb (Stone, IAEA, INDC(NDS)-0833, 2021). A site's number counts its element's sites in the structure's order.", "At Au1 the isomer shift comes out as +7.21 mm/s.", "At Au2 the isomer shift comes out as +6.93 mm/s.", "At Au3 the isomer shift comes out as +7.21 mm/s.", "At Au4 the isomer shift comes out as +7.17 mm/s.", "By Löwdin's projections in the DFT code, Au2's d orbitals hold 9.68 electrons, and dxy + dx²−y² − (dxz + dyz)/2 − dz² is +0.01, with z along the axis of Vzz; Au3's d orbitals hold 9.67 electrons, and dxy + dx²−y² − (dxz + dyz)/2 − dz² is −0.01, with z along the axis of Vzz; Au4's d orbitals hold 9.69 electrons, and dxy + dx²−y² − (dxz + dyz)/2 − dz² is 0.00, with z along the axis of Vzz. These counts move charge from anions to cations, so they compare only between sites with like neighbours, and to about 0.03 electron. A positive imbalance makes Vzz more positive, but uneven p orbitals, which aren't counted, often outweigh it.", "The isomer shift is against a source in Pt, from the density at the nucleus by a straight line that is fitted to the measured shifts of 12 sites. It misses those by nearly a fifth of their range, so the shift isn't given as a value."]}, "run_times": {"this_property": ["r²SCAN single point with electric field gradients (8 atoms, 1,456 k-points): 1.9 min on 16 vCPUs (Intel Xeon).", "r²SCAN single point with electric field gradients on a coarser k-mesh as a check (8 atoms, 720 k-points): 1.7 min on 4 vCPUs (Intel Xeon).", "r²SCAN single point (8 atoms, 336 k-points): 23 s on 16 vCPUs (AMD EPYC).", "Together these used 44 vCPU-minutes."]}}